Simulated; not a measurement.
{"formula": "Sr6RhPd", "space_group": "C2/m", "property": "electric field gradients and quadrupole couplings", "method": {"name": "r²SCAN+rVV10", "program": "our DFT code", "known_error": "In our tests on 74 crystals, 83 quadrupole couplings of various elements lay typically 10% from the measured ones, and within 25% four times in five, though small ones can be far off."}, "notes": ["The gradients are for atoms at rest. Vzz is the tensor's principal value of largest size. A coupling is the size of eQVzz/h, for the isotope's tabulated quadrupole moment Q (Stone, IAEA, INDC(NDS)-0833, 2021). A site's number counts its element's sites in the structure's order.", "The gradient at Pd is what is left of large parts that cancel. In our repeats of gradients over 0.3 × 10²¹ V/m² that passed our other checks, our DFT code's and VASP's sizes differed by over a quarter at 3 of 36 sites of Pd and 12 of 55 of Pt."], "caution": "Some of these results are doubtful; see the notes after them.", "structure": {"cell": {"a": 7.41, "b": 12.726, "c": 7.406, "beta": 107.61}, "sites": [["Sr", "4i", 0.2479, 0, 0.7555], ["Sr", "8j", 0.2423, 0.1584, 0.2452], ["Rh", "2a", 0, 0, 0], ["Pd", "2d", 0, 0.5, 0.5]], "relaxed_in": "r²SCAN+rVV10", "starting_structure": "a calculated one from the Alexandria database"}, "values": {"sites": {"Sr1": {"Vzz_1e21_V_per_m2": -7.45, "asymmetry": 0.03, "isotope": "87Sr", "quadrupole_coupling_size_MHz": 55.0, "highest_NQR_line_MHz": 9.16}, "Sr2": {"Vzz_1e21_V_per_m2": 3.36, "asymmetry": 0.81, "isotope": "87Sr", "quadrupole_coupling_size_MHz": 24.8, "highest_NQR_line_MHz": 3.91}, "Rh": {"Vzz_1e21_V_per_m2": -0.47, "asymmetry": 0.85}, "Pd": {"Vzz_1e21_V_per_m2": -1.7, "asymmetry": 0.58, "Vzz_axis": "along b", "isotope": "105Pd", "quadrupole_coupling_size_MHz": 27.1, "highest_NQR_line_MHz": 7.69}}}, "ground_state": {"method": "r²SCAN+rVV10", "program": "our DFT code", "energy_above_hull_meV_per_atom": 20, "magnetic_order": "none"}, "notes_on_the_results": {"notes": ["By Löwdin's projections, Pd's d orbitals hold 9.47 electrons, and dxy + dx²−y² − (dxz + dyz)/2 − dz² is −0.01, with z along the axis of Vzz. These counts move charge from anions to cations, so they compare only between sites with like neighbours, and to about 0.03 electron. A positive imbalance makes Vzz more positive, but uneven p orbitals, which aren't counted, often outweigh it.", "At Sr1, Sr2 and Rh, a coarser mesh of k-points may change the gradient by up to a quarter, or by 0.04 × 10²¹ V/m² where it is small.", "Where the asymmetry is near 1, Vzz's sign and axis say little."]}, "run_times": {"this_property": ["Our DFT code, r²SCAN+rVV10 single point with electric field gradients, 2 runs (8 atoms): 20 s (576 k-points) and 22 s (11×11×11 k-mesh) on 16 vCPUs (AMD EPYC).", "Our DFT code, r²SCAN+rVV10 single point (8 atoms, 288 k-points): 17 s on 16 vCPUs (AMD EPYC).", "Together these used 16 vCPU-minutes."]}}